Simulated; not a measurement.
{"formula": "C24H30Cl4N4O2", "space_group": "P-1", "property": "effective masses", "method": {"name": "r²SCAN+rVV10 without spin–orbit coupling or phonons, as the bare bands' conductivity masses, averaged over each edge's carriers at 300 K", "program": "The DFT code and BoltzTraP2 26.3.1"}, "notes": ["A carrier's mass is the harmonic mean over directions.", "The distance to the next band is the least at one k-point, among the states within 0.1 eV of the edge.", "A density-of-states mass gives the effective density of states at 300 K, and can lie under the conductivity mass where a band isn't parabolic.", "Values are capped at 50 mₑ. A heavier mass is only rough, and the interpolation's noise can make it far too light.", "Coordinates of k are in the reciprocal axes of the conventional cell.", "The remaining notes are on the crystal's structure and ground state.", "In a crystal of molecules, the gap in r²SCAN+rVV10 was typically 35 to 45% narrower than by G₀W₀ in our tests."], "values": {"electron_mass_mₑ": 38, "electron_masses_by_direction_mₑ": {"at 8° from the normal to the ac plane": 20, "at 9° from [10−1]": "over 50", "at 14° from [101]": "over 50"}, "electron_density_of_states_mass_mₑ": 16, "effective_density_of_conduction_states_at_300_K_per_cm3": 1.6e+21, "conduction_bottom_at": "near k = (0.27, 0.07, 0.43)", "distance_to_the_next_conduction_band_eV": 0.0, "hole_mass_mₑ": 4.1, "hole_masses_by_direction_mₑ": {"along [01−1]": 1.4, "at 10° from [1−1−1]": 31, "at 14° from a": "over 50"}, "hole_density_of_states_mass_mₑ": 6.0, "effective_density_of_valence_states_at_300_K_per_cm3": 3.7e+20, "valence_top_at": "zone-boundary point k = (0.5, 0.5, 0)", "distance_to_the_next_valence_band_eV": 0.3}, "structure": {"cell": {"a": 8.846, "b": 8.949, "c": 9.556, "alpha": 64.07, "beta": 77.95, "gamma": 68.9}, "sites": [["C", "2i", 0.0101, 0.0258, 0.2905], ["C", "2i", 0.0414, 0.0379, 0.4227], ["C", "2i", 0.0877, 0.0959, 0.1459], ["C", "2i", 0.1549, 0.1225, 0.4044], ["C", "2i", 0.1805, 0.4504, 0.9001], ["C", "2i", 0.1989, 0.1788, 0.1323], ["C", "2i", 0.2035, 0.5441, 0.6122], ["C", "2i", 0.2334, 0.1923, 0.2606], ["C", "2i", 0.2558, 0.5365, 0.7427], ["C", "2i", 0.3713, 0.6183, 0.7219], ["C", "2i", 0.3732, 0.7105, 0.4468], ["C", "2i", 0.4304, 0.7062, 0.5724], ["H", "2i", 0.0606, 0.0875, 0.0445], ["H", "2i", 0.0756, 0.0384, 0.7031], ["H", "2i", 0.0592, 0.4537, 0.8888], ["H", "2i", 0.1135, 0.4847, 0.6189], ["H", "2i", 0.1764, 0.5138, 0.9765], ["H", "2i", 0.1852, 0.134, 0.5027], ["H", "2i", 0.2213, 0.6325, 0.3728], ["H", "2i", 0.2851, 0.1974, 0.9065], ["H", "2i", 0.319, 0.2593, 0.2477], ["H", "2i", 0.3486, 0.6981, 0.0559], ["H", "2i", 0.3936, 0.2561, 0.9909], ["H", "2i", 0.386, 0.8516, 0.905], ["H", "2i", 0.4124, 0.6166, 0.8223], ["H", "2i", 0.4122, 0.7785, 0.3272], ["H", "2i", 0.4815, 0.2267, 0.4494], ["O", "2i", 0.4367, 0.7327, 0.9803], ["N", "2i", 0.2632, 0.6295, 0.4704], ["N", "2i", 0.2751, 0.2611, 0.9799], ["Cl", "2i", 0.1522, 0.6225, 0.2001], ["Cl", "2i", 0.3262, 0.1036, 0.7407]], "relaxed_in": "r²SCAN+rVV10", "starting_structure": "a measured one from the Crystallography Open Database"}, "ground_state": {"method": "r²SCAN+rVV10", "program": "dft", "energy_above_hull_meV_per_atom": 176, "magnetic_order": "none"}, "notes_on_the_results": {"notes": ["Electrons, whose edge lies at a point near k = (0.27, 0.07, 0.43): 20.4 mₑ at 8° from the normal to the ac plane, 58 at 9° from [10−1] and 74 at 14° from [101], with a harmonic mean of 37.7. Their density-of-states mass, with all bands and valleys, is 15.9 mₑ. At the edge's own wavevector, the next band lies 0.08 eV higher. Among the states within 0.1 eV of the edge, that vertical distance falls to zero.", "Holes, whose edge lies at the zone-boundary point k = (0.5, 0.5, 0): 1.45 mₑ along [01−1], 31.2 at 10° from [1−1−1] and 75 at 14° from a, with a harmonic mean of 4.09. Their density-of-states mass, with all bands and valleys, is 5.98 mₑ. At the edge's own wavevector, the next band lies 0.37 eV lower. Among the states within 0.1 eV of the edge, that vertical distance falls to about 0.30 eV."], "on_the_method": {"known_error": "We have no test on crystals of molecules or on bands as narrow as its electrons' and holes', whose masses depend strongly on the functional, and whose real carriers often hop as small polarons."}}, "run_times": {"this_property": ["r²SCAN+rVV10 single point with band energies, 6 runs (64 atoms, 18 k-points): from 7 s (bands at 20 k-points) to 84 s (bands at 320 k-points) on 16 vCPUs, summing to 3.9 min.", "BoltzTraP2, band interpolation and Boltzmann transport (64 atoms, 5 bands, 333 irreducible k-points): 5 s on 4 vCPUs (AMD EPYC).", "Together these used 63 vCPU-minutes."]}}